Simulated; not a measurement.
{"formula": "MnP4O11", "space_group": "P2_1/c", "property": "lattice thermal conductivity", "of": {"temperature_K": 600}, "method": {"name": "the phonons' Boltzmann equation with three-phonon, four-phonon and isotope scattering but none by spins, and wave-like tunnelling between branches, on forces from r²SCAN+U", "program": "The DFT code, phono3py 4.13 and FourPhonon 1.3, with our own scripts for the force constants", "known_error": "In our tests near 300 K, some in PBEsol, crystals that were too anharmonic for this method or had imaginary modes came out at 0.3 to 4 times the measured value."}, "notes": ["The crystal is taken as perfectly ordered, and any mixing of its elements on one kind of site, as in a solid solution, would usually lower the conductivity, and greatly if their masses differ widely.", "The forces are those of the ferromagnetic state that was calculated, at 0 K. Heat that the spins carry is left out, and so is their scattering of phonons. That scattering would lower the lattice's part, above all where the spins are disordered. In our test at 300 K, MnF₂, MnO and MnTe, and NiO and Fe₂O₃ with a U, came out at 0.7 to 1.4 times their measured conductivities, but Cr₂O₃ at 3.4 times.", "An element's sites are numbered in the order in which the structure lists them.", "Wavevectors q are in the reciprocal axes of the conventional cell.", "The remaining notes are on the crystal's structure and ground state.", "In our tests on oxides of divalent Mn or Ni, the gap in r²SCAN with a U was mostly too narrow, by up to 1.8 eV.", "r²SCAN+U can choose the wrong magnetic order, or give one to a crystal that really has none."], "caution": "Some of these results are doubtful; see the notes after them.", "structure": {"cell": {"a": 5.497, "b": 22.481, "c": 7.554, "beta": 109.76}, "sites": [["Mn", "4e", 0.003, 0.1133, 0.3707], ["P", "4e", 0.312, 0.0721, 0.8178], ["P", "4e", 0.3346, 0.679, 0.5546], ["P", "4e", 0.4003, 0.6962, 0.9634], ["P", "4e", 0.4033, 0.0335, 0.2057], ["O", "4e", 0.0857, 0.0745, 0.6475], ["O", "4e", 0.1047, 0.656, 0.4088], ["O", "4e", 0.1927, 0.6835, 0.0402], ["O", "4e", 0.2253, 0.0427, 0.3106], ["O", "4e", 0.2384, 0.0458, 0.9841], ["O", "4e", 0.2717, 0.6956, 0.7348], ["O", "4e", 0.3432, 0.5629, 0.2504], ["O", "4e", 0.3545, 0.1633, 0.4829], ["O", "4e", 0.4236, 0.1362, 0.8844], ["O", "4e", 0.4439, 0.5383, 0.6943], ["O", "4e", 0.4706, 0.7335, 0.4979]], "relaxed_in": "r²SCAN+U (U = 1.7 eV on Mn)", "starting_structure": "a calculated one from the Materials Project"}, "values": {"conductivity_W_per_m_K": null}, "ground_state": {"method": "r²SCAN+U", "program": "dft", "energy_above_hull_meV_per_atom": 0, "magnetic_order": "ferromagnetic", "kind_of_order_is_decided_in_this_method": false}, "notes_on_the_results": {"notes": ["The conductivity isn't settled, since the calculation gives its phonons a mean width of 13.9% of their frequencies, which is too wide for the method, whose limit is 8%. That width may be the method's error, since the crystal has stiff bonds, with phonons up to 1403 cm⁻¹, and where such bonds swing, as in a molecular ion, this method can overstate four-phonon scattering. Without four-phonon scattering, whose calculated rates are unsure once they are so high, the mean width would be 4.8%. The fitted force constants give no imaginary phonon.", "The solution itself came to 1.03 W/(m K), as a mean over directions. That and the figures below may be far off, and count as no values. In our tests, crystals that were too anharmonic mostly came out at 0.4 to 0.9 times their measured conductivities, but CuI at 4 times. The force constants were fitted to the forces in 70 randomly displaced supercells, with Born charges found by perturbation theory with PBEsol+U, on the crystal as relaxed in that, with a U of 3.9 eV on Mn.", "By direction, the solution came to 0.87 W/(m K) along a, 1.19 along b and 1.06 along c, and its principal values are 0.84, 1.06 and 1.19. The lowest lies along the normal to b and c.", "The heat capacity is 2.54 MJ/(m³ K). In displacements as large as classical thermal motion's, the cubic forces are 19% of the harmonic ones. The strongest bonds set that figure, which says little of a loosely held atom. Over all the modes, most of which carry little heat, the phonons' widths are on average 13.9% of their frequencies, and would be 4.8% without four-phonon scattering. Four-phonon collisions make 46% of the scattering of those that carry the heat.", "Half of the heat is carried by phonons below 119 cm⁻¹, and nine tenths below 959, in a spectrum that reaches 1403 and whose widest gap runs from 791 to 923. Half is carried by free paths of over 0.40 nm, in modes that hold 5.2% of the heat capacity. Half is carried by phonons that are faster than 1.5 km/s, and half by those that live longer than 0.32 ps. These medians follow whichever modes still carry the heat, so more scattering can raise them.", "By frequency, in steps of 200 cm⁻¹ from zero, the shares of the heat are 61, 14, 11, 4, 3 and 5%, with 3% above 1200. By branch, counted from the lowest at each wavevector, the first 6 carry 11, 10, 9, 2, 2 and 2%, and the other 186 together 65%.", "These are the 8 modes with the largest shares of the heat on this mesh of 75 wavevectors, each with its number of equivalent wavevectors, its frequency, speed and lifetime, and their joint share: branch 3 at q = (0, 1/3, 1/5), ×4, 36 cm⁻¹, 3.0 km/s, 1.8 ps, 3.6%; branch 3 at q = (1/5, 1/3, 0), ×4, 44 cm⁻¹, 2.1 km/s, 2.0 ps, 2.8%; branch 1 at q = (1/5, 1/3, −1/5), ×4, 30 cm⁻¹, 2.4 km/s, 1.6 ps, 2.7%; branch 1 at q = (1/5, 0, −1/5), ×2, 30 cm⁻¹, 2.1 km/s, 3.0 ps, 2.5%; branch 2 at q = (0, 1/3, 0), ×2, 17 cm⁻¹, 3.5 km/s, 3.4 ps, 2.2%; branch 2 at q = (1/5, 0, 0), ×2, 33 cm⁻¹, 2.3 km/s, 2.4 ps, 2.2%; branch 1 at q = (1/5, 0, 0), ×2, 31 cm⁻¹, 2.9 km/s, 0.90 ps, 1.4%; branch 1 at q = (1/5, 1/3, 0), ×4, 34 cm⁻¹, 2.3 km/s, 0.86 ps, 1.4%. The modes nearest Γ also stand for the longer waves that the mesh misses, so their shares, and those of the lowest frequencies, depend on the mesh. The four-phonon rates are sampled at random, so the lifetime and share of a mode that is scattered mostly that way can be far off.", "It would be 28% higher without four-phonon scattering, the same with one isotope of each element, and the same by relaxation times, which treat every collision as resisting the flow. Tunnelling between modes gives 83% of it, or 0.86 W/(m K), which is left out of the shares of the heat above. In grains of 100 nm, whose walls scatter every phonon, it is 1.03 W/(m K), or 100% as much. That includes 0.86 W/(m K) of tunnelling, which was calculated again with the walls' scattering added to the modes' widths. Of the heat in those grains, tunnelling aside, half is carried below 124 cm⁻¹ and nine tenths below 964, and the lowest three branches carry 28%. With tunnelling, the conductivity within such a grain is 0.87 W/(m K) along a, 1.19 along b and 1.06 along c. Tunnelling isn't calculated again for the mean values without four-phonon scattering and with one isotope of each element, but is held at 0.86 W/(m K).", "By the fitted force constants, the lowest optical mode at Γ is 29 cm⁻¹, with 63% of its kinetic energy on O (18% on O8 and 17% on O3), 25% on P (10% on P3) and 13% on Mn; and the lowest mode of the waves that double the cell, at q = (0, 1/2, 0), is 15 cm⁻¹, moving the atoms mostly along a, with 54% of its kinetic energy on O, 32% on P and 14% on Mn. Under 40 cm⁻¹ the fit can be off by tens of cm⁻¹, and can hide a weak instability. A mode can be low because its atoms are heavy, so these shares needn't show which atom is held most loosely.", "At 600 K its phonons are strongly damped. Heat then also shifts their frequencies, which is left out, and can change the value by a third or more. The widths and the four-phonon share may be too high, and the conductivity too low, since the crystal has stiff bonds, with phonons up to 1403 cm⁻¹, and where such bonds swing, as in a molecular ion, this method can overstate four-phonon scattering.", "In its harmonic spectrum, by frozen waves, a mode at Γ or on the zone's boundary is too soft, beside the calculation's noise, to be sure of its frequency or that it's real.", "The remaining notes are on the crystal's structure and ground state.", "The magnetic order is undecided, since the lowest states are too close to rank with confidence.", "The gap depends on the order: in r²SCAN+U and on the same k-points, another state, with opposed spins and no net moment, has a gap that is 0.10 eV wider."]}, "run_times": {"this_property": ["Drawing of randomly displaced supercells: 14 s on 4 vCPUs (Intel Xeon).", "r²SCAN+U single point, 74 runs (spin-polarised): from 19 s (192 atoms, 2 k-points) to 3.8 min (320 atoms, 3 k-points) on 16 vCPUs, summing to 2.1 h.", "PBEsol+U single point, 2 runs (64 atoms, spin-polarised): 22 s (12 k-points) and 58 s (60 k-points) on 16 vCPUs (AMD EPYC).", "PBEsol+U relaxation (64 atoms, 12 k-points, spin-polarised, 10 steps): 59 s on 16 vCPUs (AMD EPYC).", "PBEsol+U single point with band energies, 2 runs (64 atoms, 60 k-points, spin-polarised): 87 s (bands at 27 k-points) and 2.2 min (bands at 68 k-points) on 16 vCPUs (AMD EPYC).", "PBEsol+U DFPT permittivity and Born charges with their ground state (64 atoms, 12 k-points, further k-points of its own for the field's response, spin-polarised): 2.5 min on 16 vCPUs (AMD EPYC).", "phono3py and FourPhonon, phonon Boltzmann transport with three-phonon scattering and randomly sampled four-phonon processes, after a fit of force constants to given forces (64 atoms, 75 three-phonon q-points): 33 min on 32 vCPUs (AMD EPYC).", "Together these used 53 vCPU-hours."]}}